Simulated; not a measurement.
{"formula": "YMgRhCu", "space_group": "F-43m", "property": "plasma frequency and Fermi velocity", "method": {"name": "r²SCAN", "program": "The DFT code and BoltzTraP2 26.3.1", "known_error": "In our tests on 28 metals, its plasma frequencies missed the measured ones by 13% in the median and were mostly too high, most of all in the magnets Fe and FeSn, at 1.7 and 2.6 times the measured."}, "notes": ["BoltzTraP2 interpolated the bands from 104 irreducible k-points. The sums over the Fermi surface are at 300 K, without spin–orbit coupling. The plasma frequency is Drude's, unscreened. All electrons are taken to have one mean free path λ, which isn't calculated. Correlations that make electrons heavier are left out."], "values": {"plasma_frequency_eV": 5.7, "rms_fermi_velocity_1e5_m_per_s": 5.88, "resistivity_times_mean_free_path_1e-16_ohm_m2": 9.55}, "structure": {"cell": {"a": 6.593}, "sites": [["Y", "4a", 0, 0, 0], ["Mg", "4b", 0.5, 0.5, 0.5], ["Rh", "4c", 0.25, 0.25, 0.25], ["Cu", "4d", 0.75, 0.75, 0.75]], "relaxed_in": "r²SCAN", "starting_structure": "a calculated one from the Alexandria database"}, "ground_state": {"method": "r²SCAN", "program": "dft", "energy_above_hull_meV_per_atom": 111, "magnetic_order": "none"}, "notes_on_the_results": {"notes": ["On their own k-mesh, these sums have 0.64 states per eV and atom at the Fermi level."]}, "run_times": {"this_property": ["r²SCAN single point with band energies, 3 runs (4 atoms, 9×9×9 k-mesh): from 13 s (bands at 104 k-points) to 23 s (bands at 320 k-points) on 4 vCPUs, summing to 54 s.", "BoltzTraP2, band interpolation and Boltzmann transport, 2 runs (4 atoms, 4 bands): 8 s (104 irreducible k-points) and 9 s (45 irreducible k-points) on 4 vCPUs (AMD EPYC).", "Together these used 4.7 vCPU-minutes."]}}